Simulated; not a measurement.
{"property": "XPS core-level shifts at a defect", "host": "monoclinic ZrO₂", "formula": "ZrO2", "space_group": "P2_1/c", "defect": "Al on a site of Zr next to C on a site of O", "symbol": "Al_Zr–C_O(+1)", "charge": 1, "series": ["Core-level shifts of Al in monoclinic ZrO₂", "Core-level shifts of C in monoclinic ZrO₂", "Core-level shifts of the host's atoms around a guest on a site of Zr next to C on a site of O in monoclinic ZrO₂"], "method": "Every value is calculated by DFT, and not measured, in the plane-wave PAW program VASP 6.6.1. The cell has 144 sites, on a lattice from r²SCAN in our DFT code, with one mean-value k-point, a cutoff of 410 eV and the PAW files Al_GW, C, O and Zr_sv. The start is the lowest state of this charge in an earlier search of many sites, shapes and spins, in r²SCAN and HSE06. Its relaxation is in the meta-GGA r²SCAN, as a closed shell. That state's bonds, charges and core levels are used to choose at most three atoms, within 5.5 Å of the defect. On that structure, r²SCAN, the screened hybrid HSE06 and the GGA PBEsol give each one's binding energy as the difference of two total energies (ΔSCF), without and with a whole core hole. Its electron leaves the cell, the valence electrons relax, and the atoms and the other core electrons are held. The hole has no spin, and there is no spin–orbit coupling. Such an energy holds a constant of the PAW file, so only its shift is given, from a reference in the same supercell. Our own code aligns each cell with the perfect one by its far atoms' core levels, and takes out the potential of a charged defect's images, as Kumagai and Oba's point charges (Phys. Rev. B 89, 195205) in the crystal's calculated static permittivity. Bader charges are from critic2, with the smooth valence density summed in the whole density's basins, so they can differ from all-electron ones. The warm-ups start from neutral atoms' density, which in a charged cell draws a harmless warning from VASP's mixer (BRMIX).", "definitions": "A positive shift is to a higher binding energy. It's that between two peaks of one sample, with one Fermi level, in the limit of few defects. A defect that moves the Fermi level also moves all the peaks together, which isn't counted. A charged defect's own potential is counted, with no screening by free carriers or by a nearby defect of the other sign. The initial-state part is from the Kohn–Sham core level in the ground state, and the screening part is the rest, which is negative where the electrons screen the hole better than at the reference. The final state is the one that an SCF with a closed shell reached, and there are no satellites, widths or intensities. Few atoms lie beside a dilute defect, so a shift doesn't show that its peak could be seen. A small v is a vacancy.", "lab_check": "This method missed its lab check, whose mark was a mean miss of 25%. On 36 shifts of a host's atom with one or two known bonds changed, r²SCAN's mean miss was 0.63 eV, or 56% of the measured shifts' mean size (59% in HSE06 and 52% in PBEsol). Of the 34 that were measured at 0.3 eV or more, it gave 33 the right sign and 1 almost no shift, but it gave the smaller shift of Si–H in silicon the wrong sign. All are lines of O, C, Si, Ge or As, so no metal's line was checked, and none was measured at a lone defect in a bulk crystal. They are of the same bond at a surface, at an interface or in a film, where its strain, screening and charge differ. Our shift was too large in 13 of the 14 where our defect was charged (mostly O–H), and too small in 15 of the 22 where it was neutral. On 6 shifts between two forms of a guest, mostly in heavily doped or implanted samples, r²SCAN's mean miss was 2.55 eV (89%), with every sign right. Most of that miss is from two shifts in SiO₂ between forms of opposite charge, which it made about 2.5 times too large.", "known_error": "In our tests in r²SCAN, a cell about twice as large moved 35 shifts at 16 charged defects by a mean 0.02 eV (1.5% of their mean size) and at most 0.08, and 12 shifts at 6 neutral ones by a mean 0.04 eV (6%) and at most 0.15, at a deep defect in silicon. A cutoff of 600 eV with harder PAW files for the light elements moved 20 shifts by a mean 0.01 eV (0.7%). Like atoms' core levels in the perfect cells differ by up to 0.04 eV, and mostly by under 0.01, so a shift of under 0.1 eV means little. Searching 61 defects again, with three times the random moves, found a lower state at 7 of their 183 stable charges (4%).", "notes": ["In our tests on a few gas molecules, the frozen core of this PAW file for Al put two Al 2p shifts a mean 0.15 eV (12%) off all-electron ΔSCF's in PySCF."], "lines": [{"line": "Al 2p", "atom": "Al1", "which": "the defect's own Al", "neighbours_in_r²SCAN": "4 O at 1.83 to 1.94 Å and 1 C at 1.92 Å", "Bader_charge_in_r²SCAN_e": 2.44, "against": "the line of Al_Zr(-1) in the same crystal", "shift_eV": {"r²SCAN": -0.99, "HSE06": -1.0, "PBEsol": -0.89}, "agreement_between_methods": "The three methods agree on the sign. They span 0.11 eV, or 11% of their mean size.", "parts_in_r²SCAN_eV": {"initial_state": -0.83, "screening": -0.16}, "alignment_and_images_included_in_r²SCAN_eV": 0.32, "reference_sites_in_r²SCAN": [{"neighbours": "6 O at 1.86 to 2.14 Å", "Bader_charge_e": 2.52}]}, {"line": "C 1s", "atom": "C2", "which": "the defect's own C", "neighbours_in_r²SCAN": "2 O at 1.44 to 1.49 Å, 1 Al at 1.92 Å and 1 Zr at 2.39 Å", "Bader_charge_in_r²SCAN_e": -0.07, "against": "the line of C_i(+4) in the same crystal", "note": "With the hole in the reference the lowest empty level lies only 0.03 eV in r²SCAN and 0.03 eV in PBEsol above the highest filled one, at this k-point. So some charge may have fallen towards that hole, or another final state may lie close by, and this shift is less sure.", "shift_eV": {"r²SCAN": -7.31, "HSE06": -7.73, "PBEsol": -6.67}, "agreement_between_methods": "The three methods agree on the sign. They span 1.06 eV, or 15% of their mean size.", "parts_in_r²SCAN_eV": {"initial_state": -6.34, "screening": -0.97}, "alignment_and_images_included_in_r²SCAN_eV": -0.64, "reference_sites_in_r²SCAN": [{"neighbours": "3 O at 1.28 to 1.29 Å and 3 Zr at 2.48 to 2.87 Å", "Bader_charge_e": 2.27}]}, {"line": "Zr 3d", "atom": "Zr10", "which": "the Zr whose bonds the defect changes most, or one of several such, which is on or near a site of its own, 2.2 Å from the nearest part of the defect", "neighbours_in_r²SCAN": "6 O at 2.05 to 2.31 Å and 1 C at 2.39 Å", "Bader_charge_in_r²SCAN_e": 2.51, "against": "the line of Zr in the perfect crystal", "shift_eV": {"r²SCAN": -0.57, "HSE06": -0.62, "PBEsol": -0.49}, "agreement_between_methods": "The three methods agree on the sign. They span 0.13 eV, or 23% of their mean size.", "parts_in_r²SCAN_eV": {"initial_state": -0.27, "screening": -0.3}, "alignment_and_images_included_in_r²SCAN_eV": 0.06, "reference_sites_in_r²SCAN": [{"neighbours": "7 O at 2.05 to 2.27 Å", "Bader_charge_e": 2.66}]}], "structure_in_r²SCAN": {"shape": "One Al lies 0.70 Å from a 7-fold site of Zr, with 4 O at 1.83 to 1.94 Å and 1 C at 1.92 Å. One C lies between the sites, with 2 O at 1.44 to 1.49 Å, 1 Al at 1.92 Å and 1 Zr at 2.39 Å. A 3-fold site of O is empty, 2.59 Å from the Al and 1.50 Å from the C. Those two atoms are 1.92 Å apart. The empty site of O is of kind 2 of 2, which has 3 Zr at 2.05 to 2.16 Å in the perfect crystal.", "largest_force_eV_per_Å": 0.03, "triplet_above_the_closed_shell_at_this_structure_and_k_point_eV": 2.32, "nearest_and_most_shifted_atoms": {"columns": "atom, x, y and z (Å from the defect's middle), Bader charge (e), and initial-state shift (eV; Al 2p, C 1s, O 1s and Zr 3d) from its own site in the perfect crystal, or for one of the defect's own atoms from its reference", "rows": ["Al1 1.403 -0.138 0.270 +2.44 -0.83", "C2 -0.405 -0.622 -0.159 -0.07 -6.34", "O3 -0.728 -1.659 0.788 -1.24 +0.80", "O4 -0.232 -1.265 -1.496 -1.20 +1.15", "O5 1.531 1.157 1.560 -1.45 +0.05", "O6 2.327 -1.388 -0.812 -1.45 +0.06", "O7 1.881 1.207 -1.001 -1.44 +0.11", "O8 1.849 -1.332 1.732 -1.44 +0.16", "Zr9 -2.260 2.358 0.657 +2.62 +0.41", "Zr10 -1.765 0.001 -2.017 +2.51 -0.27", "O11 -3.149 1.230 -0.947 -1.38 +0.46", "O12 -1.368 1.500 2.367 -1.30 +0.28", "O13 -0.540 1.525 -2.646 -1.32 +0.27", "O14 -0.430 3.262 0.788 -1.31 +0.29", "O15 -2.958 -1.518 -0.821 -1.34 +0.09", "O16 4.180 0.777 -0.114 -1.31 +0.13", "Zr17 1.184 -2.519 -2.432 +2.67 +0.31", "Zr18 0.287 -2.454 2.731 +2.67 +0.35", "O19 -3.255 3.806 1.804 -1.34 +0.45"]}, "references": {"Al_Zr(-1)": "One Al lies on a 7-fold site of Zr, with 6 O at 1.86 to 2.14 Å.", "C_i(+4)": "One C lies between the sites, with 3 O at 1.28 to 1.29 Å and 3 Zr at 2.48 to 2.87 Å."}, "primitive_cell_Å": ["5.1534 0.0000 -0.0098", "0.0000 5.2249 0.0000", "-0.8617 0.0000 5.2606"], "supercell_matrix": [[-1, -2, -1], [1, -2, 1], [-2, 1, 1]], "nearest_image_Å": 12.5}, "run_times": ["r²SCAN relaxation in VASP, with core levels and a triplet's single point, 3 runs (144 to 145 atoms): 816 to 1,341 s each on 16 vCPUs (AMD EPYC, Intel Xeon).", "r²SCAN relaxation of the perfect cell in VASP, with core levels and Bader charges (144 atoms): 405 s on 16 vCPUs (AMD EPYC).", "r²SCAN single point in VASP, and its Bader charges in critic2, 4 runs (144 to 145 atoms): 170 to 344 s each on 16 vCPUs (AMD EPYC).", "r²SCAN single points without a core hole and with each, in VASP, from a semilocal warm-up, 5 runs (144 to 145 atoms): 380 to 1,046 s each on 16 vCPUs (AMD EPYC, Intel Xeon).", "HSE06 single point without a core hole, in VASP, from a semilocal warm-up, 4 runs (144 to 145 atoms): 1,295 to 1,571 s each on 16 vCPUs (AMD EPYC).", "HSE06 single point with a core hole, in VASP, from a semilocal warm-up, 8 runs (144 to 145 atoms): 1,051 to 1,860 s each on 16 vCPUs (AMD EPYC, Intel Xeon).", "PBEsol single points without a core hole and with each, in VASP, from a semilocal warm-up, 5 runs (144 to 145 atoms): 235 to 523 s each on 16 vCPUs (AMD EPYC).", "PBEsol single point without a core hole, in VASP, from a semilocal warm-up (144 atoms): 140 s on 16 vCPUs (AMD EPYC)."]}